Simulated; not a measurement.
{"formula": "Pd3Bi", "space_group": "I4/mmm", "property": "electric field gradients and quadrupole couplings", "method": {"name": "r²SCAN", "program": "our DFT code", "known_error": "In our tests on 74 crystals, 83 quadrupole couplings of various elements lay typically 10% from the measured ones, and within 25% four times in five, though small ones can be far off."}, "notes": ["The gradients are for atoms at rest. Vzz is the tensor's principal value of largest size. A coupling is the size of eQVzz/h, for the isotope's tabulated quadrupole moment Q (Stone, IAEA, INDC(NDS)-0833, 2021, and for Bi arXiv:2503.19488). A site's number counts its element's sites in the structure's order. The gradients are calculated with harder PAW data than usual, which can change the gradients at elements other than Bi by about a tenth.", "Spin–orbit coupling is left out, which can move the gradients at and beside Bi. In our tests it moved some heavy elements' by next to nothing, and Bi's in Bi₂Se₃ by over half."], "caution": "Some of these results are doubtful; see the notes after them.", "values": {"sites": {"Pd1": {"Vzz_1e21_V_per_m2": -7.18, "asymmetry": 0.0, "isotope": "105Pd", "quadrupole_coupling_size_MHz": 115, "highest_NQR_line_MHz": 34.4}, "Pd2": {"Vzz_1e21_V_per_m2": 3.35, "asymmetry": 0.0, "isotope": "105Pd", "quadrupole_coupling_size_MHz": 53.4, "highest_NQR_line_MHz": 16.0}, "Bi": {"Vzz_1e21_V_per_m2": -4.1, "asymmetry": 0.0, "Vzz_axis": "along c", "isotope": "209Bi", "quadrupole_coupling_size_MHz": 41.8, "highest_NQR_line_MHz": 6.97}}}, "structure": {"cell": {"a": 4.115, "c": 8.173}, "sites": [["Pd", "2a", 0, 0, 0], ["Pd", "4d", 0, 0.5, 0.25], ["Bi", "2b", 0, 0, 0.5]], "relaxed_in": "r²SCAN", "starting_structure": "a calculated one from the Alexandria database"}, "ground_state": {"method": "r²SCAN", "program": "our DFT code", "energy_above_hull_meV_per_atom": 10, "magnetic_order": "none"}, "notes_on_the_results": {"notes": ["At Bi, a coarser mesh of k-points changes the gradient by 6%.", "By Löwdin's projections, Bi's p orbital along the axis of Vzz holds 1.06 electrons, and the two across it 1.01 each on average. These counts move charge from anions to cations, so they compare only between sites with like neighbours, and to about 0.03 electron. In our tests an imbalance of under 0.2 electron followed the gradient poorly.", "The gradient at Pd1 and Pd2 is what is left of large parts that cancel. In our repeats of gradients over 0.3 × 10²¹ V/m² that passed our other checks, our DFT code's and VASP's sizes differed by over a quarter at 3 of 36 sites of Pd and 12 of 55 of Pt.", "At Pd1 and Pd2, a coarser mesh of k-points may change the gradient by up to a quarter, or by 0.04 × 10²¹ V/m² where it is small.", "The remaining notes are on the crystal's structure and ground state.", "The crystal lies 10 meV per atom above another structure of this formula, one from the Materials Project in space group Pmma."]}, "run_times": {"this_property": ["Our DFT code, r²SCAN single point with electric field gradients (4 atoms, 16,000 k-points, 800 eV cutoff): 72 s on 16 vCPUs (Intel Xeon).", "Our DFT code, r²SCAN single point with electric field gradients (4 atoms, 5,488 k-points, 800 eV cutoff): 58 s on 4 vCPUs (Intel Xeon).", "Our DFT code, r²SCAN single point (4 atoms, 3,200 k-points): 29 s on 4 vCPUs (Intel Xeon).", "Together these used 25 vCPU-minutes."]}}